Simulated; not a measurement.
{"formula": "CsTl2ZnCl5", "space_group": "I4/mcm", "property": "Bader charges", "method": {"name": "r²SCAN+rVV10, with Bader's analysis of the density", "program": "our DFT code", "known_error": "In our tests on over 100 crystals, our DFT code's and VASP's mean charges of an element differed by 0.01 e in the median, and by about 0.3 e at most, in perchlorates, where our DFT code's match a calculation with all the electrons."}, "notes": ["Sites are numbered by element in the order of the structure's list, and are given only where an element's atoms differ by 0.05 e or more.", "A Bader charge is not an oxidation state: in a salt it's usually smaller, and in an alloy it also counts how the atoms share the space.", "Our own script averages the atoms' charges, and gives any maximum of the density on a bond between two like atoms of a non-metal or metalloid to those atoms.", "The values leave out spin–orbit coupling.", "The remaining notes are on the crystal's structure and ground state.", "Without spin–orbit coupling, the gap in r²SCAN+rVV10 of a halide of Tl or Pb is typically about 10% too narrow.", "With spin–orbit coupling a gap in r²SCAN+rVV10 is usually too narrow, so it needn't be nearer the real one than the gap without."], "structure": {"cell": {"a": 8.528, "c": 14.292}, "sites": [["Cs", "4a", 0, 0, 0.25], ["Tl", "8h", 0.1614, 0.6614, 0], ["Zn", "4b", 0, 0.5, 0.25], ["Cl", "4c", 0, 0, 0], ["Cl", "16l", 0.1471, 0.6471, 0.3483]], "relaxed_in": "r²SCAN+rVV10", "starting_structure": "a calculated one from the Alexandria database"}, "values": {"mean_charges_e": {"Cs": 0.87, "Tl": 0.76, "Zn": 1.16, "Cl": -0.71}, "charges_of_unlike_sites_e": {"Cl1": -0.75, "Cl2": -0.7}, "mean_basin_volumes_Å3": {"Cs": 35.2, "Tl": 29.8, "Zn": 12.3, "Cl": 30.6}}, "ground_state": {"method": "r²SCAN+rVV10", "program": "our DFT code", "energy_above_hull_meV_per_atom": 0, "magnetic_order": "none"}, "run_times": {"this_property": ["Our DFT code, r²SCAN+rVV10 single point with Bader charges (18 atoms, 75 k-points): 56 s on 4 vCPUs (Intel Xeon)."]}}